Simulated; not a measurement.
{"formula": "La2Au3ZnGe4", "space_group": "P-4m2", "property": "electric field gradients and quadrupole couplings", "method": {"name": "r²SCAN", "program": "dft", "known_error": "These runs use's own PAW data, which differ from the ground state's."}, "notes": ["The gradients are for atoms at rest. Vzz is the tensor's principal value of largest size. A coupling is the size of eQVzz/h, for the isotope's tabulated quadrupole moment Q (Stone, IAEA, INDC(NDS)-0833, 2021). A site's number counts its element's sites in the structure's order.", "Spin–orbit coupling is left out, which can move the gradients at and beside Au. In our tests it moved some heavy elements' by next to nothing, and Bi's in Bi₂Se₃ by over half."], "caution": "Some of these results are doubtful; see the notes after them.", "structure": {"cell": {"a": 4.441, "c": 10.532}, "sites": [["La", "2g", 0, 0.5, 0.2465], ["Au", "1a", 0, 0, 0], ["Au", "2g", 0, 0.5, 0.6298], ["Zn", "1b", 0.5, 0.5, 0], ["Ge", "1c", 0.5, 0.5, 0.5], ["Ge", "1d", 0, 0, 0.5], ["Ge", "2g", 0, 0.5, 0.8688]], "relaxed_in": "r²SCAN", "starting_structure": "a calculated one from the Alexandria database"}, "values": {"sites": {"La": {"Vzz_1e21_V_per_m2": 4.9, "asymmetry": 0.25, "isotope": "139La", "quadrupole_coupling_size_MHz": 24.4, "highest_NQR_line_MHz": 5.19}, "Au1": {"Vzz_1e21_V_per_m2": -12.2, "asymmetry": 0.0, "Vzz_axis": "along c", "isotope": "197Au", "quadrupole_coupling_size_MHz": 162, "highest_NQR_line_MHz": 80.9}, "Au2": {"Vzz_1e21_V_per_m2": -4.34, "asymmetry": 0.32, "Vzz_axis": "along c (towards a neighbouring Ge)", "isotope": "197Au", "quadrupole_coupling_size_MHz": 57.4, "highest_NQR_line_MHz": 29.2}, "Zn": {"Vzz_1e21_V_per_m2": -3.69, "asymmetry": 0.0, "isotope": "67Zn", "quadrupole_coupling_size_MHz": 10.9, "highest_NQR_line_MHz": 3.27}, "Ge1": {"Vzz_1e21_V_per_m2": -9.09, "asymmetry": 0.0, "isotope": "73Ge", "quadrupole_coupling_size_MHz": 43.1, "highest_NQR_line_MHz": 7.18}, "Ge2": {"Vzz_1e21_V_per_m2": -9.03, "asymmetry": 0.0, "isotope": "73Ge", "quadrupole_coupling_size_MHz": 42.8, "highest_NQR_line_MHz": 7.13}, "Ge3": {"Vzz_1e21_V_per_m2": 0.83, "asymmetry": 0.15, "isotope": "73Ge", "quadrupole_coupling_size_MHz": 3.95, "highest_NQR_line_MHz": 0.658}}}, "ground_state": {"method": "r²SCAN", "program": "dft", "energy_above_hull_meV_per_atom": 9, "magnetic_order": "none"}, "notes_on_the_results": {"notes": ["By Löwdin's projections in the DFT code, Au1's d orbitals hold 9.59 electrons, and dxy + dx²−y² − (dxz + dyz)/2 − dz² is +0.02, with z along the axis of Vzz; Au2's d orbitals hold 9.51 electrons, and dxy + dx²−y² − (dxz + dyz)/2 − dz² is +0.01, with z along the axis of Vzz. These counts move charge from anions to cations, so they compare only between sites with like neighbours, and to about 0.03 electron. A positive imbalance makes Vzz more positive, but uneven p orbitals, which aren't counted, often outweigh it.", "The gradient at Au1 and Au2 is less sure than the known error says. Those of linear gold(I) were 11 to 38% too small, and those of square-planar gold(III) up to 1.9 mm/s off, most of all where the measured one is near zero.", "At La, Zn, Ge1, Ge2 and Ge3, a coarser mesh of k-points may change the gradient by up to a quarter, or by 0.04 × 10²¹ V/m² where it is small."]}, "run_times": {"this_property": ["r²SCAN single point with electric field gradients (10 atoms, 1,960 k-points): 93 s on 4 vCPUs (Intel Xeon).", "r²SCAN single point with electric field gradients on a coarser k-mesh as a check (10 atoms, 968 k-points): 2.1 min on 4 vCPUs (Intel Xeon).", "r²SCAN single point (10 atoms, 432 k-points): 57 s on 4 vCPUs (AMD EPYC).", "Together these used 18 vCPU-minutes."]}}